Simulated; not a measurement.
{"formula": "Mg2ZrS4", "space_group": "Cmcm", "property": "elastic stiffness", "method": {"name": "r²SCAN, from the stresses under strains of about 1% with the atoms relaxed, at 0 K", "program": "dft", "known_error": "In our tests of r²SCAN on semiconductors and insulators without moments, the bulk modulus was typically 6% from the measured one (167 crystals), and the shear modulus 4%, mostly too high (57)."}, "notes": ["The constants are the independent ones, in Voigt's notation, with x along a and y in the plane of a and b.", "The first three moduli are a polycrystal's, as Hill's means of Reuss's and Voigt's bounds, and they give the sound speeds and the Debye temperature. The hydrostatic bulk modulus is a single crystal's, in the limit of zero pressure. The minimum conductivity is Cahill's estimate of what vibrations alone would carry in the same solid fully disordered, at high temperature, and isn't the crystal's.", "An elastically stable crystal can still have unstable vibrations."], "structure": {"cell": {"a": 3.554, "b": 12.147, "c": 12.218}, "sites": [["Mg", "8f", 0, 0.3749, 0.0656], ["Zr", "4c", 0, 0.1226, 0.25], ["S", "4a", 0, 0, 0], ["S", "4c", 0, 0.4695, 0.25], ["S", "8f", 0, 0.2796, 0.6214]], "relaxed_in": "r²SCAN", "starting_structure": "a calculated one from the Alexandria database"}, "values": {"bulk_modulus_GPa": 80.3, "shear_modulus_GPa": 43.9, "young_modulus_GPa": 111, "poisson_ratio": 0.27, "elastically_stable": true, "elastic_constants_GPa": {"C11": 204, "C12": 39.0, "C13": 49.2, "C22": 131, "C23": 47.6, "C33": 128, "C44": 31.9, "C55": 40.8, "C66": 45.0}, "density_g_per_cm3": 3.38, "hydrostatic_bulk_modulus_GPa": 78.9, "bulk_modulus_bounds_GPa": [78.9, 81.7], "shear_modulus_bounds_GPa": [42.5, 45.4], "universal_anisotropy_index": 0.38, "bulk_over_shear_modulus": 1.83, "young_moduli_along_x_y_z_GPa": [182, 111, 105], "linear_compressibilities_along_x_y_z_per_TPa": [2.76, 5.05, 4.86], "longitudinal_sound_speed_km_per_s": 6.41, "transverse_sound_speed_km_per_s": 3.61, "mean_sound_speed_km_per_s": 4.01, "debye_temperature_K": 449, "minimum_lattice_thermal_conductivity_W_per_m_K": 1.1}, "ground_state": {"method": "r²SCAN", "program": "dft", "energy_above_hull_meV_per_atom": 67, "magnetic_order": "none"}, "notes_on_the_results": {"notes": ["The remaining notes are on the crystal's structure and ground state.", "At its size, the gap in r²SCAN is typically 20 to 40% too narrow, by our tests, and can be under half the real one."]}, "run_times": {"this_property": ["r²SCAN relaxation in a fixed cell for the elastic constants, 7 runs (14 atoms, 192 k-points): from 15 s (4 steps) to 45 s (5 steps) on 16 vCPUs, summing to 2.9 min."]}}